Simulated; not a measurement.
{"series": "Sn through openings in monolayer 1T-ZrS₂", "what_changes": "the opening", "about": "These values are gathered from the members' own records, and the series may have further members that aren't given here. A pair of members is compared in the methods that have both. The methods disagree on it if two put it in opposite orders, each by more than any stated margin, and it's otherwise too close to tell if one is within that margin. Signs are counted likewise. A percentage is null where the mean size is within the margin. Agreement between methods doesn't show that they're right.", "quantities": [{"quantity": "the barrier for one neutral atom to pass through, from where it lands on the upper face (0 where it falls into the opening; a low one can hide a deep trap, as it leaves out the energy to get away), in eV", "methods_and_checks": ["Plane-wave PAW DFT in our DFT code, on a neutral, free-standing sheet. r²SCAN+rVV10 (in TaS₂ and NbS₂, rev-vdW-DF2) relaxed the minima and paths, which the learned potential PET-MAD-S 1.6 proposed, and the other functionals are single points at its structures. The barriers are unchecked, as we found no measured one for a metal's passage through a known opening. Against related measurements, mostly on supported sheets or bulk crystals, r²SCAN+rVV10 missed two of our marks. Taking a top under the free atom's energy plus 0.3 eV as passable, it gave 4 of 5 reported outcomes (3 of them inferred with DFT's help), but not the only one that was blocked, Au at bilayer silica. For K on graphene it gave a binding 46% (0.46 eV) stronger, and a height just over 7% lower, than those on graphite, against marks of 25% and 7%. It met our marks on 6 bond lengths in graphene's holes (1.2% off on average; 4 are EXAFS fits of N-doped carbon powders) and on adatoms' sites and magnetism (5 of 6 right, but not Co's site). The search can miss a lower path or minimum. A second one, with other random starts and twice the effort, moved 5 of 58 random cases' barriers by over 0.1 eV: one down by 0.4 eV (53%), and four up by 8 to 14%. Another learned potential led DFT to a barrier over 0.1 eV lower in 2 of 27 (by 4 to 5%), and to such a deeper minimum in 1 of 28 (by 7% of its binding). Cells about twice as large moved 10 barriers by 0.05 eV on average (1.5% of their mean, but 45% of the smallest), and their binding energies by up to 7%, though the cases that depend most on the k-mesh weren't among them. In 4 cases VASP, on the same structures, differed by up to 0.02 eV in the barrier (at most 8%) and up to 0.13 eV in the binding energy (29% of that one)."], "members": [{"member": "no defect", "note": "In r²SCAN+rVV10 the cell's moment is 2 μB at the upper landing and 0 at the top, so the barrier assumes that the spin changes freely on the way. The finer k-mesh moved r²SCAN+rVV10's binding energy from 2.73 to 2.45 eV, so it probably depends on the cell's size too. On that mesh the guest leaves a band partly filled, which at this coverage costs an energy that a lone atom wouldn't pay.", "r²SCAN+rVV10": 4.08, "HSE06+rVV10": 3.83, "rev-vdW-DF2": 3.92, "RPBE": 3.85}, {"member": "one S vacancy in the upper face", "note": "In r²SCAN+rVV10 the cell's moment is 2 μB at the upper landing and 0 at the top, so the barrier assumes that the spin changes freely on the way.", "r²SCAN+rVV10": 3.48, "HSE06+rVV10": 3.28, "rev-vdW-DF2": 3.19, "RPBE": 3.24}, {"member": "two S vacancies, one in each face and as close as they can be", "note": "In r²SCAN+rVV10 the cell's moment is 4 μB at the upper landing and 0 at the top, so the barrier assumes that the spin changes freely on the way. The finer k-mesh moved r²SCAN+rVV10's barrier from 0.76 to 0.58 eV, so it probably depends on the cell's size too. On that mesh the guest leaves a band partly filled, which at this coverage costs an energy that a lone atom wouldn't pay. ", "r²SCAN+rVV10": 0.58, "HSE06+rVV10": 0.24, "rev-vdW-DF2": 0.65, "RPBE": 0.96}], "agreement": {"margin": 0.1, "all methods": {"on_each_member's_sign": {"agree": 3, "disagree": 0}, "on_each_pair's_order": {"agree": 3, "disagree": 0}}, "HSE06+rVV10 against r²SCAN+rVV10": {"on_each_member's_sign": {"agree": 3, "disagree": 0}, "on_each_pair's_order": {"agree": 3, "disagree": 0}, "mean_difference": -0.263, "mean_absolute_difference_as_percent_of_the_mean_size": 9.7}, "rev-vdW-DF2 against r²SCAN+rVV10": {"on_each_member's_sign": {"agree": 3, "disagree": 0}, "on_each_pair's_order": {"agree": 3, "disagree": 0}, "mean_difference": -0.127, "mean_absolute_difference_as_percent_of_the_mean_size": 6.4, "mean_absolute_difference_in_changes_between_members_as_percent_of_their_mean_size": 10.3}, "RPBE against r²SCAN+rVV10": {"on_each_member's_sign": {"agree": 3, "disagree": 0}, "on_each_pair's_order": {"agree": 3, "disagree": 0}, "mean_difference": -0.03, "mean_absolute_difference_as_percent_of_the_mean_size": 10.4, "mean_absolute_difference_in_changes_between_members_as_percent_of_their_mean_size": 17.7}}}, {"quantity": "the atom's binding energy in the deepest minimum that was found at the opening with the sheet's atoms in their places, from the free atom (positive where it binds), in eV", "methods_and_checks": ["Plane-wave PAW DFT in our DFT code, on a neutral, free-standing sheet. r²SCAN+rVV10 (in TaS₂ and NbS₂, rev-vdW-DF2) relaxed the minima and paths, which the learned potential PET-MAD-S 1.6 proposed, and the other functionals are single points at its structures. The barriers are unchecked, as we found no measured one for a metal's passage through a known opening. Against related measurements, mostly on supported sheets or bulk crystals, r²SCAN+rVV10 missed two of our marks. Taking a top under the free atom's energy plus 0.3 eV as passable, it gave 4 of 5 reported outcomes (3 of them inferred with DFT's help), but not the only one that was blocked, Au at bilayer silica. For K on graphene it gave a binding 46% (0.46 eV) stronger, and a height just over 7% lower, than those on graphite, against marks of 25% and 7%. It met our marks on 6 bond lengths in graphene's holes (1.2% off on average; 4 are EXAFS fits of N-doped carbon powders) and on adatoms' sites and magnetism (5 of 6 right, but not Co's site). The search can miss a lower path or minimum. A second one, with other random starts and twice the effort, moved 5 of 58 random cases' barriers by over 0.1 eV: one down by 0.4 eV (53%), and four up by 8 to 14%. Another learned potential led DFT to a barrier over 0.1 eV lower in 2 of 27 (by 4 to 5%), and to such a deeper minimum in 1 of 28 (by 7% of its binding). Cells about twice as large moved 10 barriers by 0.05 eV on average (1.5% of their mean, but 45% of the smallest), and their binding energies by up to 7%, though the cases that depend most on the k-mesh weren't among them. In 4 cases VASP, on the same structures, differed by up to 0.02 eV in the barrier (at most 8%) and up to 0.13 eV in the binding energy (29% of that one)."], "members": [{"member": "no defect", "note": "The finer k-mesh moved r²SCAN+rVV10's binding energy from 2.73 to 2.45 eV, so it probably depends on the cell's size too. On that mesh the guest leaves a band partly filled, which at this coverage costs an energy that a lone atom wouldn't pay.", "r²SCAN+rVV10": 2.45, "HSE06+rVV10": 2.33, "rev-vdW-DF2": 2.68, "RPBE": 2.09}, {"member": "one S vacancy in the upper face", "r²SCAN+rVV10": 3.03, "HSE06+rVV10": 3.09, "rev-vdW-DF2": 3.05, "RPBE": 2.38}, {"member": "two S vacancies, one in each face and as close as they can be", "note": "The finer k-mesh moved r²SCAN+rVV10's barrier from 0.76 to 0.58 eV, so it probably depends on the cell's size too. On that mesh the guest leaves a band partly filled, which at this coverage costs an energy that a lone atom wouldn't pay. ", "r²SCAN+rVV10": 2.89, "HSE06+rVV10": 2.93, "rev-vdW-DF2": 2.87, "RPBE": 2.25}], "agreement": {"margin": 0.1, "all methods": {"on_each_member's_sign": {"agree": 3, "disagree": 0}, "on_each_pair's_order": {"agree": 3, "disagree": 0}}, "HSE06+rVV10 against r²SCAN+rVV10": {"on_each_member's_sign": {"agree": 3, "disagree": 0}, "on_each_pair's_order": {"agree": 3, "disagree": 0}, "mean_difference": -0.00667, "mean_absolute_difference_as_percent_of_the_mean_size": 2.6, "mean_absolute_difference_in_changes_between_members_as_percent_of_their_mean_size": 31.0}, "rev-vdW-DF2 against r²SCAN+rVV10": {"on_each_member's_sign": {"agree": 3, "disagree": 0}, "on_each_pair's_order": {"agree": 3, "disagree": 0}, "mean_difference": 0.0767, "mean_absolute_difference_as_percent_of_the_mean_size": 3.2, "mean_absolute_difference_in_changes_between_members_as_percent_of_their_mean_size": 43.1}, "RPBE against r²SCAN+rVV10": {"on_each_member's_sign": {"agree": 3, "disagree": 0}, "on_each_pair's_order": {"agree": 3, "disagree": 0}, "mean_difference": -0.55, "mean_absolute_difference_as_percent_of_the_mean_size": 19.7, "mean_absolute_difference_in_changes_between_members_as_percent_of_their_mean_size": 50.0}}}]}